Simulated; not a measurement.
{"formula": "C3H5F5O2S", "space_group": "P2_1/c", "property": "effective masses", "method": {"name": "r²SCAN+rVV10 without spin–orbit coupling or phonons, as the bare bands' conductivity masses, averaged over each edge's carriers at 300 K", "program": "The DFT code and BoltzTraP2 26.3.1"}, "notes": ["A carrier's mass is the harmonic mean over directions.", "The distance to the next band is the least at one k-point, among the states within 0.1 eV of the edge.", "A density-of-states mass gives the effective density of states at 300 K, and can lie under the conductivity mass where a band isn't parabolic.", "Values are capped at 50 mₑ. A heavier mass is only rough, and the interpolation's noise can make it far too light.", "Coordinates of k are in the reciprocal axes of the conventional cell.", "The remaining notes are on the crystal's structure and ground state.", "In a crystal of molecules, the gap in r²SCAN+rVV10 was typically 35 to 45% narrower than by G₀W₀ in our tests."], "caution": "Some of these results are doubtful; see the notes after them.", "structure": {"cell": {"a": 5.507, "b": 12.293, "c": 9.683, "beta": 113.55}, "sites": [["C", "4e", 0.1386, 0.0656, 0.3691], ["C", "4e", 0.175, 0.2348, 0.2287], ["C", "4e", 0.2337, 0.1147, 0.2576], ["H", "4e", -0.0161, 0.2432, 0.729], ["H", "4e", 0.1278, 0.0719, 0.1511], ["H", "4e", 0.1826, 0.2408, 0.6227], ["H", "4e", 0.1335, 0.5643, 0.9734], ["H", "4e", 0.4421, 0.095, 0.2888], ["O", "4e", 0.0052, 0.6149, 0.0826], ["O", "4e", 0.2156, 0.5351, 0.9046], ["S", "4e", 0.4154, 0.1751, 0.8664], ["F", "4e", 0.2034, 0.1286, 0.928], ["F", "4e", 0.3424, 0.0767, 0.747], ["F", "4e", 0.3706, 0.5952, 0.5156], ["F", "4e", 0.3549, 0.7135, 0.6841], ["F", "4e", 0.4928, 0.7353, 0.001]], "relaxed_in": "r²SCAN+rVV10", "starting_structure": "a measured one from the Crystallography Open Database"}, "values": {"electron_mass_mₑ": 3.4, "electron_masses_by_direction_mₑ": {"at 4° from a": 1.9, "at 4° from the normal to the ab plane": 4.3, "along b": 7.2}, "electron_density_of_states_mass_mₑ": 3.4, "effective_density_of_conduction_states_at_300_K_per_cm3": 1.6e+20, "conduction_bottom_at": "Γ", "distance_to_the_next_conduction_band_eV": 0.0, "hole_mass_mₑ": "over 50", "hole_masses_by_direction_mₑ": {"at 5° from a": "over 50", "along b": "over 50", "at 5° from the normal to the ab plane": "over 50"}, "hole_density_of_states_mass_mₑ": 28, "effective_density_of_valence_states_at_300_K_per_cm3": 3.8e+21, "valence_top_at": "zone-boundary point k = (0.5, 0, 0)", "distance_to_the_next_valence_band_eV": 0.0}, "ground_state": {"method": "r²SCAN+rVV10", "program": "dft", "energy_above_hull_meV_per_atom": 250, "magnetic_order": "none"}, "notes_on_the_results": {"notes": ["Holes, whose edge lies at the zone-boundary point k = (0.5, 0, 0): 240 mₑ at 5° from a, 520 along b and 870 at 5° from the normal to the ab plane, with a harmonic mean of 420. Their density-of-states mass, with all bands and valleys, is 28.5 mₑ. At the edge's own wavevector, the next band lies 0.02 eV lower. Among the states within 0.1 eV of the edge, that vertical distance falls to zero.", "A check of the slopes at some points suggests that the interpolation makes the holes about 9% too heavy.", "The remaining notes are on the crystal's structure and ground state.", "Its volume ends 12% smaller than in the measured structure from which it began. The calculation leaves out thermal and zero-point expansion."], "on_the_method": {"known_error": "We have no test on crystals of molecules or on bands as narrow as its electrons' and holes', whose masses depend strongly on the functional, and whose real carriers often hop as small polarons."}}, "run_times": {"this_property": ["r²SCAN+rVV10 single point with band energies, 5 runs (64 atoms, 20 k-points): from 30 s (bands at 75 k-points) to 2.8 min (bands at 320 k-points) on 16 vCPUs, summing to 7.2 min.", "BoltzTraP2, band interpolation and Boltzmann transport (64 atoms, 8 bands, 219 irreducible k-points): 4 s on 4 vCPUs (Intel Xeon).", "Together these used 1.9 vCPU-hours."]}}